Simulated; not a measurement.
{"formula": "RuO2", "space_group": "P2_1/c", "property": "altermagnetism and spin splitting", "method": {"name": "r²SCAN", "program": "dft", "known_error": "Its classing of a given order agreed with a second analysis for all 137 antiferromagnets in our tests, so it is as sure as the calculated order and structure."}, "notes": ["These values belong to the calculated collinear order, which may well not be the real one, and another order would have others.", "The remaining notes are on the crystal's structure and ground state.", "Without a U, r²SCAN can turn an insulating oxide or halide with moments into a metal.", "r²SCAN can give a metal moments that are too large, or that the real one lacks, and can choose the wrong order."], "caution": "The crystal's structure or ground state is in some doubt; see the notes after the results.", "values": {"is_altermagnet": false, "largest_spin_moment_within_a_sphere_μB": 0.48}, "structure": {"cell": {"a": 4.921, "b": 4.493, "c": 5.547, "beta": 95.49}, "sites": [["Ru", "4e", 0.2349, 0.0057, 0.1266], ["O", "4e", 0.085, 0.7257, 0.8793], ["O", "4e", 0.4154, 0.2174, 0.8696]], "relaxed_in": "r²SCAN", "starting_structure": "a calculated one from the Open Quantum Materials Database"}, "ground_state": {"method": "r²SCAN", "program": "dft", "energy_above_hull_meV_per_atom": 42, "magnetic_order": "antiferromagnetic"}, "notes_on_the_results": {"notes": ["In the calculated order, spins are opposed in all of the Ru–Ru pairs at 2.59 Å and in all at 3.08 Å. The real crystal's pattern can be another.", "It isn't an altermagnet, since an inversion takes one spin's atoms to the other's, which makes the two spins' bands the same at every k-point. None of the orders that were searched is one.", "The remaining notes are on the crystal's structure and ground state.", "The crystal lies 42 meV per atom above another structure of this formula, a measured one (COD 9007541) in space group P4_2/mnm.", "The ground state leaves out spin–orbit coupling, which is strong on Ru, and can change or remove the moments, and with them the order and any gap."]}}